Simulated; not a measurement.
{"property": "capture of carriers at a defect's level", "host": "α-quartz SiO₂", "formula": "SiO2", "space_group": "P3_221", "defect": "P on a site of Si next to an interstitial O", "symbol": "P_Si–O_i", "level": "(0/-1)", "method": "Every value is calculated by DFT, and not measured, in our plane-wave PAW DFT code. Each is under its method's name: the screened hybrid HSE06; DD-r²SCAN, which is r²SCAN with a share of 1/ε∞ = 0.417 of unscreened exact exchange; the middle-range hybrid HISS; or plain r²SCAN, whose gap is too narrow. The cell has 144 sites, on r²SCAN's lattice, with one mean-value k-point and smooth cutoffs centred on 510 eV (HSE06 and HISS) and 540 eV (DD-r²SCAN and r²SCAN). Each charge's start came from a search of many sites, shapes and spins in r²SCAN and HSE06, on an earlier build. HSE06 relaxed those starts. To find two states that a downhill path joins, one charge's structure is then given the other charge and relaxed. Each method relaxed both states at those spins, and followed each along the line through the minima, with closed shells kept unpolarised. Lower electronic states were searched for at both minima's structures, and not at the other points. The points take a looser SCF tolerance than the default, which moved a test's energy by under 0.2 meV. Where the carrier leaves its orbital on the defect, the difference of the two curves is extended as a straight line. Levels have Kumagai and Oba's correction (Phys. Rev. B 89, 195205), and count from that method's own band edges. The ions beyond the cell are added, as a second vibration that a point charge displaces, to the relaxation energies, Huang–Rhys factors, light, barriers and cross-sections. Cross-sections follow Alkauskas, Yan and Van de Walle (Phys. Rev. B 90, 075202), on each method's anharmonic curves. All take HSE06's electron–phonon coupling with the bands within 26 meV of the edge, uncorrected for the cell's charge, and a point charge's Sommerfeld factor at HSE06's harmonic mean mass. That analysis is by our own code. There is no spin–orbit coupling, dispersion term, vibrational entropy or narrowing of the gap by vibrations.", "lab_check": {"result": "This kind missed most of the marks that were set before it was compared with measurements. Only its levels passed. The figures are HSE06's, mostly for Si, Ge and GaN, and no gate oxide or silicon nitride was checked.", "levels": "Passed in HSE06 and DD-r²SCAN, and missed in the other two. 55 of 57 were found, and missed by 0.13 eV on average (10% of the gap), and by up to 0.67. DD-r²SCAN's missed by 0.13, HISS's by 0.18 and r²SCAN's by 0.28. Differences within a host missed by 0.14 eV, which is 90% of their mean size, though those over 0.2 eV had the right sign in 93% of pairs. The only three in oxides (Ga₂O₃ and ZnO) were all about 0.4 eV too shallow (34 to 71% of their depth). HSE06's gaps of GaN and AlN are 8% too narrow, and the other hybrids' 5 to 16% too wide. Oxides' gaps may be further off.", "relaxation_energies": "Missed. 20 were too large by 0.17 eV on average (53% of the measured mean), as an offset and not a factor, and the other hybrids' were larger still. In GaN about 0.07 eV of that comes from how the measured ones are defined. Changes within a host were good to 28%, and those over 0.1 eV had the right sign in 96% of pairs. Ten phonon energies were 37% too low, largely as they leave out the ions beyond the cell.", "light": "Missed. All 16 energies were too low, by 0.45 eV on average (17%; DD-r²SCAN's missed by 12% and HISS's by 11%) and by up to 1.3 in ZnO, though changes over 0.2 eV within a host all had the right sign. Ten widths in GaN were within 11% on average, but their order was unreliable.", "cross_sections": "Missed badly. 30 of 44 got a value. The 16 that release under three times their relaxation energy were off by a median factor of 10, and by up to 10⁵. The other 14 were off by a median factor of about 6,000, and by up to 10¹⁰ or more, nearly all too low, as were all 7 at attractive centres.", "barriers": "Missed. The cross-sections' own had a value for only 11, which missed by 0.02 eV on average, or as much as their size. Of the 16 classical barriers on the curves, 8 were under 0.1 eV, and the rest were 0.12 to 2.3 eV. So a high barrier or a small cross-section here doesn't show that the real capture is slow."}, "known_error": "A random sample, of 69 levels of 25 defects, was repeated in HSE06 in a cell about twice as large, at one k-point. In gaps over 2 eV the levels moved by 0.3% of the gap on average, the relaxation energies by 1.5% of their mean and the barriers by 5% of theirs. In narrower gaps those were 1.3%, 7% and 27%, the last mostly in a few cases. Cross-sections typically moved under twofold, but at worst by over 10⁵ (in Ge). By the later, fuller set of those repeats, about one in nine distances between the minima, and one in seven Huang–Rhys factors, moved by 10% or more. Searching 26 crossings in all coordinates changed their barriers by about 20% of their mean, and lowered 5 by over 0.1 eV. In a small cell, VASP's HSE06 repeated 172 sums of the two relaxation energies to 0.3% of their mean in the wider gaps, and to 0.5% in the narrower. In one more it ended in another electronic state, and was 55% higher. A barrier that rests on an extended curve is rough. Searching 61 defects again, with three times the random moves, found a lower state at 7 of their 183 stable charges (4%).", "definitions": "Q is the mass-weighted distance along the straight line from the higher charge's minimum (x = 0) to the lower's (x = 1). A charge's relaxation energy is its energy at the other's structure above its own minimum. Its phonon energy is from the cell's curvature along Q about that minimum, and its Huang–Rhys factor counts the phonons in its relaxation. A barrier on the curves is the least classical energy at which the two states meet, with the carrier at its band's edge. Tunnelling or a crossing off the line can make a real activation energy far lower, and a repulsive centre's field adds to it. Marcus's is (released − λ)²/4λ, for the mean relaxation energy λ, where the two are within twofold. A capture is inverted if it releases more than the final charge's relaxation energy. Light's energies are vertical ones, between the level and that band's edge. They're given where they lie in the gap and both charges keep the carrier on the defect, and don't show that it glows. A width is at half height, for a Gaussian. It takes one vibration along the line for all those in the cell, and so is narrower than they would give wherever soft and stiff ones both take part. A cross-section is for direct capture by many phonons alone, into one final structure, and is the coefficient over √(3kT/m), with the density-of-states mass. It leaves out capture through excited or hydrogen-like states, other vibrations, Auger capture and light, so a real one can be far larger. The carrier is taken to be in its band, though many oxides trap holes by themselves. A host's atom between the sites, with an empty site beside it, has sometimes just swung aside by about 1 Å, with its bonds whole. A small v is a vacancy.", "notes_with_values_in_HSE06_unless_they_name_another_method": ["Some of these results are doubtful; see the notes after them."], "band_gap_eV": {"HSE06": 7.82, "DD-r²SCAN": 10.58, "HISS": 8.97, "r²SCAN": 6.61}, "level_above_valence_band_eV": {"HSE06": 3.77, "DD-r²SCAN": 5.6, "HISS": 4.44, "r²SCAN": 2.95}, "distance_between_the_minima_u½Å": {"HSE06": 3.11, "DD-r²SCAN": 2.53, "HISS": 2.76, "r²SCAN": 3.15}, "longest_move_of_an_atom_Å": {"HSE06": 0.43, "DD-r²SCAN": 0.32, "HISS": 0.36, "r²SCAN": 0.43}, "part_of_each_relaxation_energy_from_ions_beyond_the_cell_eV": 0.33, "states": [{"charge": 0, "net_spin_μB": 1, "structure_in_HSE06": "One O lies between the sites, with 1 P at 1.56 Å and 2 O at 2.14 to 2.16 Å. One P lies on a 4-fold site of Si, with 5 O at 1.56 to 1.65 Å. Those two atoms are 1.56 Å apart.", "relaxation_energy_eV": {"HSE06": 1.59, "DD-r²SCAN": 1.71, "HISS": 1.68, "r²SCAN": 1.47}, "phonon_energy_meV": {"HSE06": 34, "DD-r²SCAN": 43, "HISS": 39, "r²SCAN": 32}, "Huang_Rhys_factor": {"HSE06": 40.0, "DD-r²SCAN": 35.0, "HISS": 37.0, "r²SCAN": 38.0}}, {"charge": -1, "net_spin_μB": 0, "structure_in_HSE06": "One O lies between the sites, with 1 Si at 1.59 Å and 1 P at 1.71 Å. A 2-fold site of O is empty, 1.21 Å from the O, 1.23 Å from the O and 1.42 Å from the P.", "relaxation_energy_eV": {"HSE06": 1.7, "DD-r²SCAN": 1.78, "HISS": 1.76, "r²SCAN": 1.63}, "phonon_energy_meV": {"HSE06": 36, "DD-r²SCAN": 44, "HISS": 40, "r²SCAN": 34}, "Huang_Rhys_factor": {"HSE06": 41.0, "DD-r²SCAN": 36.0, "HISS": 38.0, "r²SCAN": 40.0}}], "electron_capture": {"reaction": "P_Si–O_i(0) + e⁻ → P_Si–O_i(-1)", "centre": "neutral", "energy_released_eV": {"HSE06": 4.05, "DD-r²SCAN": 4.98, "HISS": 4.54, "r²SCAN": 3.66}, "Marcus's_barrier_eV": {"HSE06": 0.88, "DD-r²SCAN": 1.5, "HISS": 1.15, "r²SCAN": 0.72}, "emitted_light_eV": {"HSE06": 2.35, "DD-r²SCAN": 3.2, "HISS": 2.77, "r²SCAN": 2.03}, "its_width_at_0_K_eV": {"HSE06": 0.69, "DD-r²SCAN": 0.76, "HISS": 0.73, "r²SCAN": 0.68}, "absorbed_light_that_frees_the_carrier_eV": {"HSE06": 5.64, "DD-r²SCAN": 6.69, "HISS": 6.22, "r²SCAN": 5.12}, "doubts_on_the_cross_section": "With the coupling at P_Si–O_i(0) instead, HSE06 gives 2e-23 cm².", "direct_multiphonon_cross_section_at_300_K_cm²": {"HSE06": 5.3e-22, "DD-r²SCAN": "under 1e-24", "HISS": 6.4e-24, "r²SCAN": 2.2e-20}, "in_HSE06": {"coupling_eV_per_u½Å": 0.033, "coupling_taken_at": "P_Si–O_i(-1)", "Sommerfeld_factor_at_300_K": 1.0, "coefficient_at_300_K_cm³_per_s": 8.8e-15, "cross_section_cm²": {"150 K": 7.3e-23, "450 K": 4.6e-21}, "its_activation_energy_near_300_K_eV": 0.12}}, "hole_capture": {"reaction": "P_Si–O_i(-1) + h⁺ → P_Si–O_i(0)", "centre": "attractive", "energy_released_eV": {"HSE06": 3.77, "DD-r²SCAN": 5.6, "HISS": 4.44, "r²SCAN": 2.95}, "barrier_rests_on_an_extended_curve_in": "DD-r²SCAN, HISS and r²SCAN", "barrier_on_the_curves_eV": {"DD-r²SCAN": "over 2.5"}, "Marcus's_barrier_eV": {"HSE06": 0.69, "DD-r²SCAN": 2.13, "HISS": 1.07, "r²SCAN": 0.32}, "emitted_light_eV": {"HSE06": 2.18, "DD-r²SCAN": 3.89, "HISS": 2.75, "r²SCAN": 1.48}, "its_width_at_0_K_eV": {"HSE06": 0.66, "DD-r²SCAN": 0.73, "HISS": 0.7, "r²SCAN": 0.63}, "absorbed_light_that_frees_the_carrier_eV": {"HSE06": 5.47, "DD-r²SCAN": 7.38, "HISS": 6.2, "r²SCAN": 4.58}, "doubts_on_the_cross_section": "With the coupling at P_Si–O_i(-1) instead, HSE06 gives 1.8e-22 cm². An attractive centre often captures much faster through its hydrogen-like states.", "direct_multiphonon_cross_section_at_300_K_cm²": {"HSE06": 2.5e-21, "DD-r²SCAN": "under 1e-24", "HISS": 3.9e-24, "r²SCAN": 4.4e-18}, "in_HSE06": {"coupling_eV_per_u½Å": 0.0044, "coupling_taken_at": "P_Si–O_i(0)", "Sommerfeld_factor_at_300_K": 63.0, "coefficient_at_300_K_cm³_per_s": 1.4e-14, "cross_section_cm²": {"150 K": 9.9e-22, "450 K": 1e-20}, "its_activation_energy_near_300_K_eV": 0.07}}, "agreement_between_methods": {"the_level_lies": {"in the gap's lower half": "HSE06, HISS and r²SCAN", "in the gap's upper half": "DD-r²SCAN"}, "the_lower_barrier_on_the_curves_is": {"the electron's": "HSE06, DD-r²SCAN and HISS", "the hole's": "r²SCAN"}, "the_electron's_capture_is": {"inverted": "HSE06, DD-r²SCAN, HISS and r²SCAN"}, "the_hole's_capture_is": {"inverted": "HSE06, DD-r²SCAN, HISS and r²SCAN"}, "range_of_λ_among_the_hybrids_as_percent_of_its_mean": 6}, "atoms_in_HSE06": {"orbital_that_takes_the_carrier": "By Löwdin's projections at x = 0.5 and one k-point, which can make like atoms differ, it has 74% on O1 (mostly p), 13% on O5 (mostly p) and 10% on O4 (mostly p), and 0% on the half of the atoms that is furthest from the defect.", "columns": "atom | place at x = 0, in Å from the defect's middle | move to x = 1, in Å | moments at x = 0 and 1, in μB | Bader charges likewise", "nearest_atoms": ["O1 | 0.41 0.66 0.02 | 0.22 -0.10 0.09 | 0.74 0.00 | -0.94 -1.54", "P1 | -0.41 -0.66 -0.02 | 0.12 0.05 0.07 | 0.02 0.00 | 3.94 3.87", "O2 | -1.39 -1.16 1.12 | -0.02 0.09 0.03 | 0.00 0.00 | -1.63 -1.63", "O3 | -0.36 -1.73 -1.19 | 0.07 0.02 0.04 | 0.00 0.00 | -1.63 -1.63", "O4 | -1.56 0.26 -0.75 | 0.02 -0.05 -0.01 | 0.10 0.00 | -1.57 -1.63", "O5 | 0.93 -1.28 0.73 | -0.15 -0.34 0.21 | 0.12 0.00 | -1.56 -1.62", "Si1 | -2.87 -0.93 1.76 | 0.01 0.05 -0.01 | 0.00 0.00 | 3.35 3.35", "O6 | 1.82 -2.48 2.79 | 0.15 0.03 0.17 | 0.00 0.00 | -1.67 -1.67"]}, "curves_in_HSE06": {"columns": "x | Q in u½Å | the cell's energy in eV above its own minimum, of P_Si–O_i(0) | of P_Si–O_i(-1). Brackets mark a point that the curve leaves out, as one charge's electrons are changing their state there or before it, and a dash one that wasn't obtained.", "points": ["-1.36 | -4.24 | 2.602 | 7.147", "-1.01 | -3.14 | 1.406 | 5.253", "-0.67 | -2.08 | 0.608 | 3.675", "-0.33 | -1.03 | 0.145 | 2.372", "0.00 | 0.00 | 0.000 | 1.368", "0.25 | 0.78 | 0.080 | 0.784", "0.50 | 1.56 | 0.318 | 0.356", "0.75 | 2.33 | 0.710 | 0.091", "1.00 | 3.11 | 1.255 | 0.000", "1.31 | 4.08 | 2.139 | 0.149", "1.62 | 5.05 | 3.213 | 0.608", "1.94 | 6.04 | (4.299) | 1.404", "2.27 | 7.07 | – | 2.599"]}, "host_crystal": {"primitive_cell_Å": ["4.9192 0.0000 0.0000", "-2.4596 4.2602 0.0000", "0.0000 0.0000 5.4160"], "supercell_matrix": [[-2, 1, 0], [-2, -3, 0], [2, 1, 2]], "nearest_image_Å": 13, "means_over_directions_in_r²SCAN": {"optical_permittivity": 2.4, "static_permittivity": 4.5, "mean_longitudinal_optical_phonon_meV": 124}, "masses_of_one_band_and_valley_in_HSE06": {"electron": {"density_of_states": 0.49, "harmonic_mean": 0.49}, "hole": {"density_of_states": 4.2, "harmonic_mean": 3.0}}}, "notes_on_the_results": {"notes_with_values_in_HSE06_unless_they_name_another_method": ["This P_Si–O_i(-1) lies 0.55 eV above the lowest that was found at that charge, and so is metastable. The level between the two charges' lowest states is at 3.22 eV from the valence band's edge.", "A level that involves a strongly relaxed state can depend on the cell. "]}, "run_times": ["HSE06 relaxation and search for lower electronic states in our DFT code, 4 runs (145 atoms): 19 to 38 s each on one H100.", "HSE06 in our DFT code: both charges' relaxations, the points of both curves, and the searches for lower electronic states (145 atoms): 123 s on one H100.", "HSE06 relaxation of the perfect supercell, and band edges in the primitive cell, in our DFT code (144 atoms): 15 s on one H200.", "HSE06 electron–phonon couplings with the band edges in our DFT code (145 atoms): 126 s on one H100.", "DD-r²SCAN in our DFT code: both charges' relaxations, the points of both curves, and the searches for lower electronic states (145 atoms): 220 s on one H100.", "DD-r²SCAN relaxation of the perfect supercell, and band edges in the primitive cell, in our DFT code (144 atoms): 14 s on one H200.", "HISS in our DFT code: both charges' relaxations, the points of both curves, and the searches for lower electronic states (145 atoms): 184 s on one H100.", "HISS relaxation of the perfect supercell, and band edges in the primitive cell, in our DFT code (144 atoms): 24 s on one H200.", "r²SCAN in our DFT code: both charges' relaxations, the points of both curves, and the searches for lower electronic states (145 atoms): 571 s on 32 vCPUs (AMD EPYC 9755).", "r²SCAN relaxation of the perfect supercell, and band edges in the primitive cell, in our DFT code (144 atoms): 10 s on 32 vCPUs (AMD EPYC)."]}